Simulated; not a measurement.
{"formula": "Nb5Si3", "space_group": "I4/mcm", "property": "surface energy and work function", "of": {"face": "(1 0 1)", "terminations": ["Si, with Nb at 0.38 Å beneath it as cut", "Nb, with Si at 0.32 Å beneath it as cut"]}, "method": {"name": "r²SCAN on a slab", "program": "dft", "known_error": "In our r²SCAN tests, work functions were 0.2 eV too low on average and up to 0.7 (37 faces of 16 crystals), and five elements' mean surface energies within 21% of measurement; compounds' are untested."}, "notes": ["The surface stress is rough: in our test on one face of a metal, it went from 0.8 to 1.9 N/m with the mesh and the thickness.", "The cut breaks 29.1 Nb–Si (2.59 to 2.97 Å) and 26.8 Nb–Nb (3.02 to 3.47 Å) bonds per nm², for the two new faces together.", "The slab's two sides differ, so its energy and stress are their means, and any pair of numbers is in the order of the terminations.", "The slab is bare and stoichiometric. A learned potential (PET-OMat) chose its cut and starting positions, from which r²SCAN relaxed it, with its middle held. A reconstruction may have been missed, and no other thickness was tried."], "caution": "The crystal's structure or ground state is in some doubt; see the notes after the results.", "values": {"mean_surface_energy_J_per_m2": 2.67, "work_function_eV": [4.3, 3.94], "mean_tensile_surface_stress_averaged_over_directions_N_per_m": 2.2, "outer_atoms_move_out_from_slab_middle_A": [{"Si": -0.24}, {"Nb": -0.3}]}, "structure": {"cell": {"a": 6.586, "c": 11.882}, "sites": [["Nb", "4c", 0, 0, 0], ["Nb", "16l", 0.1664, 0.6664, 0.1487], ["Si", "4a", 0, 0, 0.25], ["Si", "8h", 0.3713, 0.8713, 0]], "relaxed_in": "r²SCAN", "starting_structure": "a measured one from the Crystallography Open Database", "slab": {"atoms": 32, "thickness_A": 11.5, "surface_cell": {"a": 6.59, "b": 7.55, "gamma": 115.9}}}, "ground_state": {"method": "r²SCAN", "program": "dft", "energy_above_hull_meV_per_atom": 0, "magnetic_order": "none"}, "notes_on_the_results": {"notes": ["Another cut of this face gives 2.67 J/m², as the mean of its two sides.", "Another cut of this face gives 2.66 J/m².", "The remaining notes are on the crystal's structure and ground state.", "Learned potentials relaxed some other structures of this formula and put them higher, and DFT didn't calculate them, so one may still be lower."]}, "run_times": {"this_property": ["The learned potential PET-OMat, first guess at the structure, which DFT may not use (16 atoms): 7 s on 4 vCPUs (Intel Xeon).", "The learned potential PET-OMat, screening and relaxations of candidate slabs, 4 runs (at most 112 atoms): from 42 s (1 face) to 2.9 min (13 faces) on 16 vCPUs (AMD EPYC), summing to 5.6 min.", "r²SCAN relaxation in a fixed cell, 8 runs (cell with vacuum): from 83 s (32 atoms, 36 k-points, 4 steps) to 30 min (96 atoms, 12 k-points, 7 steps) on 16 vCPUs, summing to 78 min.", "r²SCAN single point, 15 runs: from 18 s (16 atoms, 864 k-points) to 6.2 min (96 atoms, 24 k-points, cell with vacuum) on 16 vCPUs, summing to 30 min.", "Together these used 30 vCPU-hours.", "These runs were for 8 cuts of its faces together."]}}